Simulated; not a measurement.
{"formula": "ScNi2", "space_group": "Fd-3m", "property": "magnetic order and moments", "units": {"net spin moment": "μB per formula unit", "spin moment of Sc": "μB", "spin moment of Ni": "μB"}, "notes": ["An atom's calculated moment is the spin within a sphere whose radius is about 0.4 of its shortest bond. That isn't what is measured: in an ionic crystal it leaves out part of the ion's spin, a tenth in one test. So no difference from a measured moment is worked out.", "The measured volume is a single paper's, mostly at room temperature, and other papers' can differ from it by 1 or 2%.", "A ground state's magnetic order is among collinear orders.", "A ground state's net spin moment is of the spins alone.", "A ground state's spin moment of Sc is of the spin within an atomic sphere.", "A ground state's spin moment of Ni is of the spin within an atomic sphere.", "A hybrid's magnetic order is among a few collinear orders from r²SCAN's search.", "The starting structure is a measured one from the Crystallography Open Database, with 6 atoms in the primitive cell.", "Each ground state has the lowest of a few collinear magnetic orders, which needn't be the real crystal's.", "A method without structure_from relaxed the crystal itself. Its time sums all of its runs on this crystal, with any search of magnetic orders. A method with structure_from starts from that ground state, whose runs its time leaves out, and so does one with relaxed_again_from, which then relaxes the crystal by its own method. Runs on elements and free atoms, which many crystals share, are mostly left out too. Machines differ, so like runs' times can differ severalfold. K-points are counted before symmetry."], "calculated": {"the local density approximation": [{"method": "LDA", "program": "our DFT code", "values": {"magnetic order": "none", "net spin moment": 0.0, "spin moment of Sc": 0.0, "spin moment of Ni": 0.0}, "volume_above_measured_percent": -7.5, "vCPU_hours": 0.032, "longest_run": "Our DFT code, LDA relaxation (6 atoms, 8×8×8 k-mesh, 6 steps): 6 s on 4 vCPUs (AMD EPYC)"}], "GGAs": [{"method": "AM05", "program": "VASP 6.6.1", "values": {"magnetic order": "none", "net spin moment": 0.0, "spin moment of Sc": 0.0, "spin moment of Ni": 0.0}, "volume_above_measured_percent": -4.0}, {"method": "BLYP", "program": "our DFT code", "values": {"magnetic order": "none", "net spin moment": 0.0, "spin moment of Sc": 0.0, "spin moment of Ni": 0.0}, "volume_above_measured_percent": 4.1, "vCPU_hours": 0.036, "longest_run": "Our DFT code, BLYP relaxation (6 atoms, 8×8×8 k-mesh, 5 steps): 7 s on 4 vCPUs (AMD EPYC)"}, {"method": "PBE", "program": "VASP 6.6.1", "values": {"magnetic order": "none", "net spin moment": 0.0, "spin moment of Sc": 0.0, "spin moment of Ni": 0.0}, "volume_above_measured_percent": 0.4}, {"method": "PBE", "program": "our DFT code", "values": {"magnetic order": "none", "net spin moment": 0.0, "spin moment of Sc": 0.0, "spin moment of Ni": 0.0}, "volume_above_measured_percent": 0.4, "vCPU_hours": 0.04, "longest_run": "Our DFT code, PBE relaxation (6 atoms, 8×8×8 k-mesh, 6 steps): 7 s on 4 vCPUs (AMD EPYC)"}, {"method": "PBEsol", "program": "our DFT code", "values": {"magnetic order": "none", "net spin moment": 0.0, "spin moment of Sc": 0.0, "spin moment of Ni": 0.0}, "volume_above_measured_percent": -4.1, "vCPU_hours": 0.033, "longest_run": "Our DFT code, PBEsol relaxation (6 atoms, 8×8×8 k-mesh, 6 steps): 6 s on 4 vCPUs (AMD EPYC)"}, {"method": "PBEsol", "program": "VASP 6.6.1", "values": {"magnetic order": "none", "net spin moment": 0.0, "spin moment of Sc": 0.0, "spin moment of Ni": 0.0}, "volume_above_measured_percent": -4.0}, {"method": "revPBE", "program": "our DFT code", "values": {"magnetic order": "none", "net spin moment": 0.0, "spin moment of Sc": 0.0, "spin moment of Ni": 0.0}, "volume_above_measured_percent": 2.6, "vCPU_hours": 0.039, "longest_run": "Our DFT code, revPBE relaxation (6 atoms, 8×8×8 k-mesh, 5 steps): 7 s on 4 vCPUs (AMD EPYC)"}, {"method": "RPBE", "program": "our DFT code", "values": {"magnetic order": "none", "net spin moment": 0.0, "spin moment of Sc": 0.0, "spin moment of Ni": 0.0}, "volume_above_measured_percent": 3.5, "vCPU_hours": 0.038, "longest_run": "Our DFT code, RPBE relaxation (6 atoms, 8×8×8 k-mesh, 5 steps): 6 s on 4 vCPUs (AMD EPYC)"}], "GGAs with dispersion forces": [{"method": "BEEF-vdW", "program": "VASP 6.6.1", "values": {"magnetic order": "none", "net spin moment": 0.0, "spin moment of Sc": 0.0, "spin moment of Ni": 0.0}, "volume_above_measured_percent": 1.6}, {"method": "optB86b-vdW", "program": "VASP 6.6.1", "values": {"magnetic order": "none", "net spin moment": 0.0, "spin moment of Sc": 0.0, "spin moment of Ni": 0.0}, "volume_above_measured_percent": -2.2}, {"method": "optB88-vdW", "program": "VASP 6.6.1", "values": {"magnetic order": "none", "net spin moment": 0.0, "spin moment of Sc": 0.0, "spin moment of Ni": 0.0}, "volume_above_measured_percent": -0.9}, {"method": "PBE+D3", "program": "our DFT code", "values": {"magnetic order": "none", "net spin moment": 0.0, "spin moment of Sc": 0.0, "spin moment of Ni": 0.0}, "volume_above_measured_percent": -3.5, "vCPU_hours": 0.036, "longest_run": "Our DFT code, PBE+D3 relaxation (6 atoms, 8×8×8 k-mesh, 5 steps): 6 s on 4 vCPUs (AMD EPYC)"}, {"method": "rev-vdW-DF2", "program": "VASP 6.6.1", "values": {"magnetic order": "none", "net spin moment": 0.0, "spin moment of Sc": 0.0, "spin moment of Ni": 0.0}, "volume_above_measured_percent": -1.9}, {"method": "revPBE+D3", "program": "our DFT code", "values": {"magnetic order": "none", "net spin moment": 0.0, "spin moment of Sc": 0.0, "spin moment of Ni": 0.0}, "volume_above_measured_percent": -5.0, "vCPU_hours": 0.04, "longest_run": "Our DFT code, revPBE+D3 relaxation (6 atoms, 8×8×8 k-mesh, 6 steps): 6 s on 4 vCPUs (AMD EPYC)"}, {"method": "rVV10", "program": "VASP 6.6.1", "values": {"magnetic order": "none", "net spin moment": 0.0, "spin moment of Sc": 0.0, "spin moment of Ni": 0.0}, "volume_above_measured_percent": 1.2}, {"method": "vdW-DF-cx", "program": "VASP 6.6.1", "values": {"magnetic order": "none", "net spin moment": 0.0, "spin moment of Sc": 0.0, "spin moment of Ni": 0.0}, "volume_above_measured_percent": -3.4}, {"method": "vdW-DF2", "program": "VASP 6.6.1", "values": {"magnetic order": "none", "net spin moment": 0.0, "spin moment of Sc": 0.0, "spin moment of Ni": 0.0}, "volume_above_measured_percent": 6.5}, {"method": "vdW-DF3-opt2", "program": "VASP 6.6.1", "values": {"magnetic order": "none", "net spin moment": 0.0, "spin moment of Sc": 0.0, "spin moment of Ni": 0.0}, "volume_above_measured_percent": -2.4}], "meta-GGAs": [{"method": "LAK", "program": "VASP 6.6.1", "values": {"magnetic order": "none", "net spin moment": 0.0, "spin moment of Sc": 0.0, "spin moment of Ni": 0.0}, "volume_above_measured_percent": 1.8}, {"method": "MS2", "program": "VASP 6.6.1", "values": {"magnetic order": "none", "net spin moment": 0.0, "spin moment of Sc": 0.0, "spin moment of Ni": 0.0}, "volume_above_measured_percent": -3.2}, {"method": "revTPSS", "program": "VASP 6.6.1", "values": {"magnetic order": "none", "net spin moment": 0.0, "spin moment of Sc": 0.0, "spin moment of Ni": 0.0}, "volume_above_measured_percent": -3.8}, {"method": "r²SCAN", "program": "our DFT code", "values": {"magnetic order": "none", "net spin moment": 0.0, "spin moment of Sc": 0.0, "spin moment of Ni": 0.0}, "volume_above_measured_percent": -2.5, "vCPU_hours": 0.053, "longest_run": "Our DFT code, r²SCAN relaxation (6 atoms, 8×8×8 k-mesh, spin-polarised, 4 steps): 10 s on 4 vCPUs (AMD EPYC)"}, {"method": "r²SCAN", "program": "VASP 6.6.1", "values": {"magnetic order": "none", "net spin moment": 0.0, "spin moment of Sc": 0.0, "spin moment of Ni": 0.0}, "volume_above_measured_percent": -2.6}, {"method": "r²SCAN", "program": "ABINIT 10.8.3", "values": {"magnetic order": "none", "net spin moment": 0.0, "spin moment of Sc": 0.0, "spin moment of Ni": 0.0}, "volume_above_measured_percent": -2.2}, {"method": "r²SCAN+D3", "program": "our DFT code", "values": {"magnetic order": "none", "net spin moment": 0.0, "spin moment of Sc": 0.0, "spin moment of Ni": 0.0}, "volume_above_measured_percent": -4.2, "vCPU_hours": 0.061, "longest_run": "Our DFT code, r²SCAN+D3 relaxation (6 atoms, 8×8×8 k-mesh, spin-polarised, 6 steps): 15 s on 4 vCPUs (AMD EPYC)"}, {"method": "r²SCAN+D4", "program": "our DFT code", "values": {"magnetic order": "none", "net spin moment": 0.0, "spin moment of Sc": 0.0, "spin moment of Ni": 0.0}, "volume_above_measured_percent": -3.4, "vCPU_hours": 0.057, "longest_run": "Our DFT code, r²SCAN+D4 relaxation (6 atoms, 8×8×8 k-mesh, spin-polarised, 6 steps): 12 s on 4 vCPUs (AMD EPYC)"}, {"method": "r²SCAN+rVV10", "program": "our DFT code", "values": {"magnetic order": "none", "net spin moment": 0.0, "spin moment of Sc": 0.0, "spin moment of Ni": 0.0}, "volume_above_measured_percent": -3.5, "vCPU_hours": 0.06, "longest_run": "Our DFT code, r²SCAN+rVV10 relaxation (6 atoms, 8×8×8 k-mesh, spin-polarised, 6 steps): 15 s on 4 vCPUs (AMD EPYC)"}], "hybrid functionals": [{"method": "B3LYP", "program": "our DFT code", "values": {"magnetic order": "none", "net spin moment": 0.0, "spin moment of Sc": 0.0, "spin moment of Ni": 0.0}, "volume_above_measured_percent": 0.8, "vCPU_hours": 0.89, "longest_run": "Our DFT code, B3LYP single point (6 atoms, 5×5×5 k-mesh, spin-polarised): 73 s on 16 vCPUs (AMD EPYC)"}, {"method": "HSE06", "program": "our DFT code", "qualified_as": {"magnetic order": "its energy against the other sort of order wasn't established"}, "values": {"magnetic order": "ferrimagnetic", "net spin moment": 0.08, "spin moment of Sc": 0.28, "spin moment of Ni": 0.29}, "volume_above_measured_percent": -1.2, "vCPU_hours": 1.6, "longest_run": "Our DFT code, HSE06 relaxation (6 atoms, 5×5×5 k-mesh, spin-polarised, 4 steps): 2.9 min on 16 vCPUs (Intel Xeon)"}, {"method": "HSE06+D3", "program": "our DFT code", "qualified_as": {"magnetic order": "its energy against the other sort of order wasn't established"}, "values": {"magnetic order": "ferrimagnetic", "net spin moment": 0.09, "spin moment of Sc": 0.22, "spin moment of Ni": 0.21}, "volume_above_measured_percent": -6.3, "vCPU_hours": 1.6, "longest_run": "Our DFT code, HSE06+D3 relaxation (6 atoms, 5×5×5 k-mesh, spin-polarised, 4 steps): 2.4 min on 16 vCPUs (Intel Xeon)"}, {"method": "HSEsol", "program": "our DFT code", "qualified_as": {"magnetic order": "its energy against the other sort of order wasn't established"}, "values": {"magnetic order": "ferrimagnetic", "net spin moment": 0.08, "spin moment of Sc": 0.2, "spin moment of Ni": 0.2}, "volume_above_measured_percent": -4.7, "vCPU_hours": 2.6, "longest_run": "Our DFT code, HSEsol relaxation (6 atoms, 5×5×5 k-mesh, spin-polarised, 4 steps): 6.2 min on 16 vCPUs (AMD EPYC)"}, {"method": "PBE0", "program": "our DFT code", "values": {"magnetic order": "none", "net spin moment": 0.0, "spin moment of Sc": 0.0, "spin moment of Ni": 0.0}, "volume_above_measured_percent": -2.3, "vCPU_hours": 0.67, "longest_run": "Our DFT code, PBE0 single point (6 atoms, 5×5×5 k-mesh, spin-polarised): 71 s on 16 vCPUs (AMD EPYC)"}, {"method": "r²SCAN0", "program": "our DFT code", "qualified_as": {"magnetic order": "its energy against the other sort of order wasn't established"}, "values": {"magnetic order": "ferrimagnetic", "net spin moment": 0.05, "spin moment of Sc": 0.52, "spin moment of Ni": 0.64}, "volume_above_measured_percent": 0.2, "vCPU_hours": 1.8, "longest_run": "Our DFT code, r²SCAN0 relaxation (6 atoms, 5×5×5 k-mesh, spin-polarised, 4 steps): 3.7 min on 16 vCPUs (Intel Xeon)"}, {"method": "r²SCANh", "program": "our DFT code", "qualified_as": {"magnetic order": "its energy against the other sort of order wasn't established"}, "values": {"magnetic order": "ferrimagnetic", "net spin moment": 0.1, "spin moment of Sc": 0.17, "spin moment of Ni": 0.15}, "volume_above_measured_percent": -2.7, "vCPU_hours": 2.0, "longest_run": "Our DFT code, r²SCANh relaxation (6 atoms, 5×5×5 k-mesh, 4 steps): 3.2 min on 16 vCPUs (AMD EPYC)"}]}, "without_a_value": [{"methods": ["SCAN in VASP"], "why": "Our set-up doesn't run it."}, {"methods": ["PBE+U in our DFT code"], "why": "Our set-up doesn't run it: PBE+U's Hubbard U and elements' energies were fitted to oxides, and don't hold in an alloy."}, {"methods": ["r²SCAN-L in VASP"], "why": "Our set-up doesn't run it."}, {"methods": ["OFR2 in VASP"], "why": "Our set-up doesn't run it."}]}